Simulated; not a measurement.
{"formula": "SrPd2F6", "space_group": "C2/m", "property": "electric field gradients and quadrupole couplings", "method": {"name": "r²SCAN+rVV10", "program": "dft", "known_error": "In our tests on 74 crystals, 83 quadrupole couplings of various elements lay typically 10% from the measured ones, and within 25% four times in five, though small ones can be far off."}, "notes": ["The gradients are for atoms at rest. Vzz is the tensor's principal value of largest size. A coupling is the size of eQVzz/h, for the isotope's tabulated quadrupole moment Q (Stone, IAEA, INDC(NDS)-0833, 2021). A site's number counts its element's sites in the structure's order."], "caution": "The crystal's structure or ground state is in some doubt; see the notes after the results.", "values": {"sites": {"Sr": {"Vzz_1e21_V_per_m2": 5.16, "asymmetry": 0.26, "Vzz_axis": "at 83° to its shortest bond (to F)", "isotope": "87Sr", "quadrupole_coupling_size_MHz": 38.1, "highest_NQR_line_MHz": 6.31}, "Pd": {"Vzz_1e21_V_per_m2": null}, "F1": {"Vzz_1e21_V_per_m2": 16.8, "asymmetry": 0.04}, "F2": {"Vzz_1e21_V_per_m2": 19.1, "asymmetry": 0.22}, "F3": {"Vzz_1e21_V_per_m2": 13.6, "asymmetry": 0.11}}}, "structure": {"cell": {"a": 12.761, "b": 4.03, "c": 5.48, "beta": 94.3}, "sites": [["Sr", "2a", 0, 0, 0], ["Pd", "4i", 0.2814, 0, 0.738], ["F", "4i", 0.1292, 0, 0.7015], ["F", "4i", 0.2056, 0, 0.216], ["F", "4i", 0.4358, 0, 0.781]], "relaxed_in": "r²SCAN+rVV10", "starting_structure": "a calculated one from the Alexandria database"}, "ground_state": {"method": "r²SCAN+rVV10", "program": "dft", "energy_above_hull_meV_per_atom": 137, "magnetic_order": "none"}, "notes_on_the_results": {"notes": ["In 10²¹ V/m², Vzz comes out as −31.0 (asymmetry 0.21) at Pd. That isn't given as a value, since it's what is left of large parts that cancel, on which our codes have disagreed.", "The remaining notes are on the crystal's structure and ground state.", "In our tests on compounds of Rh, Ir, Pd, Pt or Au with oxygen or a halogen, so narrow a gap in r²SCAN+rVV10 was typically 45 to 65% narrower than HSE06's, which may itself be too wide."]}, "run_times": {"this_property": ["r²SCAN+rVV10 single point with electric field gradients (9 atoms, 270 k-points): 16 s on 4 vCPUs (AMD EPYC)."]}}